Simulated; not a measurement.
{"formula": "PbUS3", "space_group": "Pnma", "property": "orbital make-up of the electronic states", "method": {"name": "r²SCAN+rVV10, with Löwdin's projections of the states", "program": "our DFT code", "known_error": "In our tests on 61 crystals, our DFT code and VASP agreed within 0.05 eV on a centre and 1 point on a share nine times in ten, but another choice of orbitals often changes a share by 10 to 60% of itself, and typically moves a centre by 0.1 eV, or by 0.3 for an early metal's d and 0.7 for a metal's p."}, "notes": ["Our DFT code projects the states on free atoms' orbitals, made orthogonal by Löwdin's method, and our own script averages over energy, so counts and shares are approximate.", "A shell's centre is the mean energy of the middle 80% of its filled states, over all its element's atoms, and its marks are the means around their 10% and 90% points. Its count includes its share of the bonds, so a formally empty shell has one too.", "Energies are from the Fermi level, and states are counted down to −12 eV, or −17 for Pb 6s, Pb 6p, U 6d and S 3p. A shell may have gaps between its marks, so its centre is a mean and needn't be a level. Weight in a distant band can pull a mark far out, and the centre too.", "In reality the 5f states of U are much changed by spin–orbit coupling and by correlation, which are left out, so their figures are only a rough guide.", "Densities of states are of both spins, and are converged to about 5%, except beside narrow peaks and in dips. Those at the Fermi level are averaged over about 0.1 eV, so beside a steep edge they take in its tail.", "The rest of the states lies in shells that aren't named, such as most elements' outer s, or in no orbital, as between the atoms. Most metals' empty p shells aren't projected on, so their neighbours' counts and shares take in part of that weight.", "The d shell of U is wide enough to take in part of the neighbours' states, so its weight in the filled states and at the Fermi level can be too high.", "These states are calculated without spin–orbit coupling, which would split Pb 6p.", "The remaining notes are on the crystal's structure and ground state.", "A partly filled 5f shell has several states in r²SCAN, and a calculation can end in one that is up to 0.1 eV per atom above the lowest, with another gap and another ranking of the magnetic orders.", "The ground state's moments on uranium are the spins alone, without the orbital moments that spin–orbit coupling brings. The real moments on uranium, and their order, may be quite different, or they may vanish.", "r²SCAN puts the filled 5f levels of uranium too high and the empty ones too low, which can close a gap, and then makes its magnetic order unreliable.", "r²SCAN+rVV10 can give a metal moments that are too large, or that the real one lacks, and can choose the wrong order."], "caution": "The crystal's structure or ground state is in some doubt; see the notes after the results.", "structure": {"cell": {"a": 9.581, "b": 4.071, "c": 13.824}, "sites": [["Pb", "4c", 0.0165, 0.25, 0.1686], ["U", "4c", 0.1756, 0.25, 0.5456], ["S", "4c", 0.1613, 0.25, 0.9851], ["S", "4c", 0.3, 0.25, 0.7159], ["S", "4c", 0.4935, 0.25, 0.1054]], "relaxed_in": "r²SCAN+rVV10", "starting_structure": "a calculated one from the Alexandria database"}, "values": {"filled_shells": {"Pb 6s": {"electrons_per_atom": 1.9, "centre_eV": -7.87, "lower_mark_eV": -10.4, "upper_mark_eV": -2.5}, "Pb 6p": {"electrons_per_atom": 1.5, "centre_eV": null, "lower_mark_eV": null, "upper_mark_eV": -2.5}, "U 6d": {"electrons_per_atom": 2.3, "centre_eV": null, "lower_mark_eV": null, "upper_mark_eV": -2.5}, "U 5f": {"electrons_per_atom": 2.9, "centre_eV": -1.26, "lower_mark_eV": -3.1, "upper_mark_eV": -0.2}, "S 3p": {"electrons_per_atom": 4.5, "centre_eV": -3.27, "lower_mark_eV": -4.8, "upper_mark_eV": -2.2}}, "states_at_the_fermi_level_per_eV_per_atom": 0.42, "mean_states_per_eV_per_atom_in_ranges_from_the_fermi_level": {"−1.5 to 0 eV": 0.27, "−0.3 to 0 eV": 0.32, "0 to 0.3 eV": 0.39, "0 to 1.5 eV": 0.94}, "shares_at_the_fermi_level_percent": {"U 5f": 82, "S 3p": 7, "U 6d": 6, "Pb 6p": 1, "the rest": 3}, "states_at_the_fermi_level_per_eV_per_atom_of_its_element": {"Pb 6s": 0.002, "Pb 6p": 0.024, "U 6d": 0.13, "U 5f": 1.73, "S 3p": 0.052}}, "ground_state": {"method": "r²SCAN+rVV10", "program": "our DFT code", "energy_above_hull_meV_per_atom": 60, "magnetic_order": "ferromagnetic", "kind_of_order_is_decided_in_this_method": false}, "notes_on_the_results": {"notes": ["Part of Pb 6p lies far down, among the s bands, which pull its lower mark down to −12.6 eV, and can pull its centre too, which comes out at −4.64 eV, so neither is given as a value.", "Part of U 6d lies far down, among the s bands, which pull its lower mark down to −13.2 eV, and can pull its centre too, which comes out at −5.40 eV, so neither is given as a value.", "Within 1.5 eV of the Fermi level the density of states, per eV and atom and averaged over about 0.1 eV, is highest (1.89) at +1.25 eV. Unaveraged, it is under 0.002, as in a gap or a very light band, from about −1.68 to −1.13 eV.", "The remaining notes are on the crystal's structure and ground state.", "The magnetic order is undecided, since the lowest states are too close to rank with confidence.", "A distortion to a lower symmetry strains the crystal by up to 0.5% and shifts atoms by up to 0.06 Å, which is averaged out in the structure that is given."]}, "run_times": {"this_property": ["Our DFT code, r²SCAN+rVV10 single point with density of states (20 atoms, 108 k-points, 560-point k-mesh for the density of states, spin-polarised): 6.8 min on 16 vCPUs (Intel Xeon)."]}}